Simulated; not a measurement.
{"property": "capture of carriers at a defect's level", "host": "silicon", "formula": "Si", "space_group": "Fd-3m", "defect": "Pt on a site of Si next to Te on a site of Si", "symbol": "Pt_Si–Te_Si", "level": "(+2/+1)", "series": ["Capture at the levels of Pt_Si–Te_Si in silicon", "Capture at the (+2/+1) level of Pt_Si in silicon, alone and with a neighbouring defect", "Capture at the (+2/+1) level of Te_Si in silicon, alone and with a neighbouring defect"], "method": "Every value is calculated by DFT, and not measured, in our plane-wave PAW DFT code. Each is under its method's name: the screened hybrid HSE06; DD-r²SCAN, which is r²SCAN with a share of 1/ε∞ = 0.089 of unscreened exact exchange; the middle-range hybrid HISS; or plain r²SCAN, whose gap is too narrow. The cell has 216 sites, on r²SCAN's lattice, with a shifted 2×2×2 k-mesh and smooth cutoffs centred on 330 eV (HSE06 and HISS) and 570 eV (DD-r²SCAN and r²SCAN). Each charge's start came from a search of many sites, shapes and spins in r²SCAN and HSE06, on an earlier build. HSE06 relaxed those starts. To find two states that a downhill path joins, one charge's structure is then given the other charge and relaxed. Each method relaxed both states at those spins, and followed each along the line through the minima, with closed shells kept unpolarised. Lower electronic states were searched for at both minima's structures, and not at the other points. The points take a looser SCF tolerance than the default, which moved a test's energy by under 0.2 meV. Where the carrier leaves its orbital on the defect, the difference of the two curves is extended as a straight line. Levels have Kumagai and Oba's correction (Phys. Rev. B 89, 195205), and count from that method's own band edges. Cross-sections follow Alkauskas, Yan and Van de Walle (Phys. Rev. B 90, 075202), on each method's anharmonic curves. All take HSE06's electron–phonon coupling with the bands within 26 meV of the edge, uncorrected for the cell's charge, and a point charge's Sommerfeld factor at HSE06's harmonic mean mass. That analysis is by our own code. There is no spin–orbit coupling, dispersion term, vibrational entropy or narrowing of the gap by vibrations.", "lab_check": {"result": "This kind missed most of the marks that were set before it was compared with measurements. Only its levels passed. The figures are HSE06's, mostly for Si, Ge and GaN, and no gate oxide or silicon nitride was checked.", "levels": "Passed in HSE06 and DD-r²SCAN, and missed in the other two. 55 of 57 were found, and missed by 0.13 eV on average (10% of the gap), and by up to 0.67. DD-r²SCAN's missed by 0.13, HISS's by 0.18 and r²SCAN's by 0.28. Differences within a host missed by 0.14 eV, which is 90% of their mean size, though those over 0.2 eV had the right sign in 93% of pairs. The only three in oxides (Ga₂O₃ and ZnO) were all about 0.4 eV too shallow (34 to 71% of their depth). HSE06's gaps of GaN and AlN are 8% too narrow, and the other hybrids' 5 to 16% too wide. Oxides' gaps may be further off.", "relaxation_energies": "Missed. 20 were too large by 0.17 eV on average (53% of the measured mean), as an offset and not a factor, and the other hybrids' were larger still. In GaN about 0.07 eV of that comes from how the measured ones are defined. Changes within a host were good to 28%, and those over 0.1 eV had the right sign in 96% of pairs. Ten phonon energies were 37% too low, largely as they leave out the ions beyond the cell.", "light": "Missed. All 16 energies were too low, by 0.45 eV on average (17%; DD-r²SCAN's missed by 12% and HISS's by 11%) and by up to 1.3 in ZnO, though changes over 0.2 eV within a host all had the right sign. Ten widths in GaN were within 11% on average, but their order was unreliable.", "cross_sections": "Missed badly. 30 of 44 got a value. The 16 that release under three times their relaxation energy were off by a median factor of 10, and by up to 10⁵. The other 14 were off by a median factor of about 6,000, and by up to 10¹⁰ or more, nearly all too low, as were all 7 at attractive centres.", "barriers": "Missed. The cross-sections' own had a value for only 11, which missed by 0.02 eV on average, or as much as their size. Of the 16 classical barriers on the curves, 8 were under 0.1 eV, and the rest were 0.12 to 2.3 eV. So a high barrier or a small cross-section here doesn't show that the real capture is slow."}, "known_error": "A random sample, of 69 levels of 25 defects, was repeated in HSE06 in a cell about twice as large, at one k-point. In gaps over 2 eV the levels moved by 0.3% of the gap on average, the relaxation energies by 1.5% of their mean and the barriers by 5% of theirs. In narrower gaps those were 1.3%, 7% and 27%, the last mostly in a few cases. Cross-sections typically moved under twofold, but at worst by over 10⁵ (in Ge). By the later, fuller set of those repeats, about one in nine distances between the minima, and one in seven Huang–Rhys factors, moved by 10% or more. Searching 26 crossings in all coordinates changed their barriers by about 20% of their mean, and lowered 5 by over 0.1 eV. In a small cell, VASP's HSE06 repeated 172 sums of the two relaxation energies to 0.3% of their mean in the wider gaps, and to 0.5% in the narrower. In one more it ended in another electronic state, and was 55% higher. A barrier that rests on an extended curve is rough. Searching 61 defects again, with three times the random moves, found a lower state at 7 of their 183 stable charges (4%).", "definitions": "Q is the mass-weighted distance along the straight line from the higher charge's minimum (x = 0) to the lower's (x = 1). A charge's relaxation energy is its energy at the other's structure above its own minimum. Its phonon energy is from the cell's curvature along Q about that minimum, and its Huang–Rhys factor counts the phonons in its relaxation. A barrier on the curves is the least classical energy at which the two states meet, with the carrier at its band's edge. Tunnelling or a crossing off the line can make a real activation energy far lower, and a repulsive centre's field adds to it. Marcus's is (released − λ)²/4λ, for the mean relaxation energy λ, where the two are within twofold. A capture is inverted if it releases more than the final charge's relaxation energy. Light's energies are vertical ones, between the level and that band's edge. They're given where they lie in the gap and both charges keep the carrier on the defect, and don't show that it glows. A width is at half height, for a Gaussian. It takes one vibration along the line for all those in the cell, and so is narrower than they would give wherever soft and stiff ones both take part. A cross-section is for direct capture by many phonons alone, into one final structure, and is the coefficient over √(3kT/m), with the density-of-states mass. It leaves out capture through excited or hydrogen-like states, other vibrations, Auger capture and light, so a real one can be far larger. The carrier is taken to be in its band, though many oxides trap holes by themselves. A host's atom between the sites, with an empty site beside it, has sometimes just swung aside by about 1 Å, with its bonds whole. A small v is a vacancy.", "band_gap_eV": {"HSE06": 1.14, "DD-r²SCAN": 1.15, "HISS": 1.42, "r²SCAN": 0.77}, "level_above_valence_band_eV": {"HSE06": 0.25, "DD-r²SCAN": 0.23, "HISS": 0.35, "r²SCAN": 0.09}, "distance_between_the_minima_u½Å": {"HSE06": 1.98, "DD-r²SCAN": 1.93, "HISS": 2.0, "r²SCAN": 1.84}, "longest_move_of_an_atom_Å": {"HSE06": 0.11, "DD-r²SCAN": 0.1, "HISS": 0.11, "r²SCAN": 0.1}, "states": [{"charge": 2, "net_spin_μB": 0, "structure_in_HSE06": "One Pt lies on a 4-fold site of Si, with 3 Si at 2.34 Å and 1 Te at 2.60 Å. One Te lies on a 4-fold site of Si, with 3 Si at 2.58 Å and 1 Pt at 2.60 Å. Those two atoms are 2.60 Å apart.", "relaxation_energy_eV": {"HSE06": 0.14, "DD-r²SCAN": 0.13, "HISS": 0.16, "r²SCAN": 0.11}, "phonon_energy_meV": {"HSE06": 17, "DD-r²SCAN": 17, "HISS": 18, "r²SCAN": 17}, "Huang_Rhys_factor": {"HSE06": 7.9, "DD-r²SCAN": 7.5, "HISS": 8.6, "r²SCAN": 6.5}}, {"charge": 1, "net_spin_μB": 1, "structure_in_HSE06": "One Pt lies on a 4-fold site of Si, with 3 Si at 2.31 to 2.32 Å and 1 Te at 2.59 Å. One Te lies on a 4-fold site of Si, with 3 Si at 2.57 Å and 1 Pt at 2.59 Å. Those two atoms are 2.59 Å apart.", "relaxation_energy_eV": {"HSE06": 0.13, "DD-r²SCAN": 0.13, "HISS": 0.15, "r²SCAN": 0.09}, "phonon_energy_meV": {"HSE06": 17, "DD-r²SCAN": 17, "HISS": 18, "r²SCAN": 17}, "Huang_Rhys_factor": {"HSE06": 7.9, "DD-r²SCAN": 7.5, "HISS": 8.5, "r²SCAN": 5.2}}], "electron_capture": {"reaction": "Pt_Si–Te_Si(+2) + e⁻ → Pt_Si–Te_Si(+1)", "centre": "attractive", "energy_released_eV": {"HSE06": 0.89, "DD-r²SCAN": 0.92, "HISS": 1.07, "r²SCAN": 0.69}, "barrier_rests_on_an_extended_curve_in": "HSE06, DD-r²SCAN, HISS and r²SCAN", "barrier_on_the_curves_eV": {"HSE06": 1.11, "DD-r²SCAN": 1.29, "HISS": 1.44}, "Marcus's_barrier_eV": {"HSE06": 1.03, "DD-r²SCAN": 1.22, "HISS": 1.34, "r²SCAN": 0.88}, "emitted_light_eV": {"HSE06": 0.75, "DD-r²SCAN": 0.79, "HISS": 0.92, "r²SCAN": 0.6}, "its_width_at_0_K_eV": {"HSE06": 0.11, "DD-r²SCAN": 0.11, "HISS": 0.12, "r²SCAN": 0.06}, "absorbed_light_that_frees_the_carrier_eV": {"HSE06": 1.02, "DD-r²SCAN": 1.05, "HISS": 1.23}, "doubts_on_the_cross_section": "In HSE06 the capture releases over three times its relaxation energy, where one vibration gives far too little, and other routes usually take over. An attractive centre often captures much faster through its hydrogen-like states.", "direct_multiphonon_cross_section_at_300_K_cm²": {"HSE06": "under 1e-24", "DD-r²SCAN": "under 1e-24", "HISS": "under 1e-24"}, "in_HSE06": {"coupling_eV_per_u½Å": 0.0046, "coupling_taken_at": "Pt_Si–Te_Si(+1)", "Sommerfeld_factor_at_300_K": 15.0}}, "hole_capture": {"reaction": "Pt_Si–Te_Si(+1) + h⁺ → Pt_Si–Te_Si(+2)", "centre": "repulsive", "energy_released_eV": {"HSE06": 0.25, "DD-r²SCAN": 0.23, "HISS": 0.35, "r²SCAN": 0.09}, "barrier_on_the_curves_eV": {"HSE06": 0.02, "DD-r²SCAN": 0.02, "HISS": 0.06, "r²SCAN": 0.0}, "Marcus's_barrier_eV": {"HSE06": 0.02, "DD-r²SCAN": 0.02, "HISS": 0.06, "r²SCAN": 0.0}, "emitted_light_eV": {"HSE06": 0.12, "DD-r²SCAN": 0.1, "HISS": 0.19}, "its_width_at_0_K_eV": {"HISS": 0.13}, "absorbed_light_that_frees_the_carrier_eV": {"HSE06": 0.39, "DD-r²SCAN": 0.36, "HISS": 0.5, "r²SCAN": 0.17}, "doubts_on_the_cross_section": "The coupling is that of one of several orbitals of nearly the same energy, so the carrier's own may differ.", "direct_multiphonon_cross_section_at_300_K_cm²": {"HSE06": 3.3e-16, "DD-r²SCAN": 3.9e-16, "HISS": 1.2e-16, "r²SCAN": 3.1e-16}, "its_range_among_the_hybrids_in_decades": 0.5, "in_HSE06": {"coupling_eV_per_u½Å": 0.014, "coupling_taken_at": "Pt_Si–Te_Si(+2)", "Sommerfeld_factor_at_300_K": 0.042, "coefficient_at_300_K_cm³_per_s": 5.2e-09, "cross_section_cm²": {"150 K": 9.3e-17, "450 K": 5.3e-16}, "its_activation_energy_near_300_K_eV": 0.04}}, "agreement_between_methods": {"the_level_lies": {"in the gap's lower half": "HSE06, DD-r²SCAN, HISS and r²SCAN"}, "the_lower_barrier_on_the_curves_is": {"the hole's": "HSE06, DD-r²SCAN, HISS and r²SCAN"}, "the_electron's_capture_is": {"inverted": "HSE06, DD-r²SCAN, HISS and r²SCAN"}, "the_hole's_capture_is": {"inverted": "HSE06, DD-r²SCAN and HISS", "not inverted": "r²SCAN"}, "range_of_λ_among_the_hybrids_as_percent_of_its_mean": 19}, "atoms_in_HSE06": {"orbital_that_takes_the_carrier": "By Löwdin's projections at x = 0.5 and one k-point, which can make like atoms differ, it has 22% on Si1 (mostly p), 19% on Si2 (mostly p) and 16% on Pt1 (mostly d), and 12% on the half of the atoms that is furthest from the defect.", "bonds_and_near_distances_that_change_most_Å_from_+2_to_+1": ["Si8–Si2 2.393 → 2.346", "Si7–Si1 2.393 → 2.346", "Si10–Si8 2.387 → 2.355", "Si9–Si7 2.387 → 2.355", "Si3–Pt1 2.336 → 2.315", "Si10–Si11 2.371 → 2.352"], "columns": "atom | place at x = 0, in Å from the defect's middle | move to x = 1, in Å | moments at x = 0 and 1, in μB", "nearest_atoms": ["Pt1 | -0.75 0.75 0.75 | -0.08 0.00 0.00 | 0.00 0.24", "Te1 | 0.75 -0.75 -0.75 | -0.04 0.03 0.03 | 0.00 0.03", "Si1 | -2.17 2.17 -0.45 | 0.06 0.06 -0.06 | 0.00 0.12", "Si2 | -2.17 -0.45 2.17 | 0.06 -0.06 0.06 | 0.00 0.13", "Si3 | 0.45 2.17 2.17 | -0.03 -0.04 -0.04 | 0.00 0.03", "Si4 | 2.16 -2.16 0.88 | -0.02 0.02 -0.01 | 0.00 0.01", "Si5 | 2.16 0.88 -2.16 | -0.02 -0.01 0.01 | 0.00 0.01", "Si6 | -0.88 -2.16 -2.16 | 0.01 0.01 0.01 | 0.00 0.00", "Si7 | -0.76 3.46 -1.89 | -0.01 0.06 -0.06 | 0.00 0.05", "Si8 | -0.76 -1.89 3.46 | -0.01 -0.06 0.06 | 0.00 0.05", "Si9 | -2.13 4.83 -3.29 | 0.00 0.04 -0.04 | 0.00 0.03", "Si10 | -2.13 -3.29 4.83 | 0.00 -0.04 0.04 | 0.00 0.03", "Si11 | -0.77 -4.66 6.20 | 0.00 -0.03 0.02 | 0.00 0.01"]}, "curves_in_HSE06": {"columns": "x | Q in u½Å | the cell's energy in eV above its own minimum, of Pt_Si–Te_Si(+2) | of Pt_Si–Te_Si(+1). Brackets mark a point that the curve leaves out, as one charge's electrons are changing their state there or before it, and a dash one that wasn't obtained.", "points": ["-4.39 | -8.70 | 2.559 | –", "-3.15 | -6.25 | 1.382 | –", "-2.05 | -4.06 | 0.596 | –", "-1.00 | -1.98 | 0.143 | (0.246)", "0.00 | 0.00 | 0.000 | 0.134", "0.25 | 0.50 | 0.009 | 0.076", "0.50 | 0.99 | 0.035 | 0.034", "0.75 | 1.49 | 0.078 | 0.009", "1.00 | 1.98 | 0.138 | 0.000", "2.02 | 4.01 | 0.539 | 0.140", "3.12 | 6.17 | (1.168) | 0.597", "4.25 | 8.42 | – | 1.232", "6.25 | 12.39 | – | 3.206"]}, "host_crystal": {"primitive_cell_Å": ["0.0000 2.7221 -2.7221", "-2.7221 -2.7221 0.0000", "0.0000 2.7221 2.7221"], "supercell_matrix": [[-3, -6, -3], [-3, 0, 3], [-3, 0, -3]], "nearest_image_Å": 16.3, "means_over_directions_in_HSE06": {"optical_permittivity": 11.22, "static_permittivity": 11.2}, "masses_of_one_band_and_valley_in_HSE06": {"electron": {"density_of_states": 0.32, "harmonic_mean": 0.26}, "hole": {"density_of_states": 0.57, "harmonic_mean": 0.22}}}, "run_times": ["HSE06 relaxation and search for lower electronic states in our DFT code, 3 runs (216 atoms): 32 to 99 s each on one H100.", "HSE06 in our DFT code: both charges' relaxations, the points of both curves, and the searches for lower electronic states (216 atoms): 317 s on one H100.", "HSE06 relaxation of the perfect supercell, and band edges in the primitive cell, in our DFT code (216 atoms): 14 s on one H100.", "HSE06 electron–phonon couplings with the band edges in our DFT code (216 atoms): 256 s on one H100.", "DD-r²SCAN in our DFT code: both charges' relaxations, the points of both curves, and the searches for lower electronic states (216 atoms): 1,132 s on one H100.", "DD-r²SCAN relaxation of the perfect supercell, and band edges in the primitive cell, in our DFT code (216 atoms): 26 s on one H200.", "HISS in our DFT code: both charges' relaxations, the points of both curves, and the searches for lower electronic states (216 atoms): 466 s on one H100.", "HISS relaxation of the perfect supercell, and band edges in the primitive cell, in our DFT code (216 atoms): 37 s on one H200.", "r²SCAN in our DFT code: both charges' relaxations, the points of both curves, and the searches for lower electronic states (216 atoms): 4,839 s on 32 vCPUs (Intel Xeon 6975P-C).", "r²SCAN relaxation of the perfect supercell, and band edges in the primitive cell, in our DFT code (216 atoms): 57 s on 32 vCPUs (AMD EPYC)."]}